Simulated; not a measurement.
{"series": "The hops that limit the travel of guests with a vacancy of Pt in fcc Pt", "what_changes": "the guest", "about": "These values are gathered from the members' own records, and the series may have further members that aren't given here. A pair of members is compared in the methods that have both. The methods disagree on it if two put it in opposite orders, each by more than any stated margin, and it's otherwise too close to tell if one is within that margin. Signs are counted likewise. A percentage is null where the mean size is within the margin. Agreement between methods doesn't show that they're right.", "quantities": [{"quantity": "the migration volume, in Å³", "methods_and_checks": ["Plane-wave PAW DFT, from supercells' stresses, with each method on its own lattice. This kind missed its check against measurements. The main methods missed five measured migration volumes, all small and four of them in metals, by 93% of their mean size on average, and one in its sign. PBEsol came within 15% on average of ten activation volumes of diffusion in Cu, Ag, Au and Al, but those are mostly the vacancy's formation. Five interstitials' anisotropies at rest in bcc metals came within 4% on average, though four were measured only as one range. No compound or saddle's anisotropy was checked. The k-mesh suits the barrier and the migration volume, in which its error mostly cancels, but is coarse for each state's own relaxation volume and dipole. "], "members": [{"member": "Ag on a site of Pt paired with a vacancy of Pt", "note": "The atom that moves most is Pt.", "PBEsol": 2.4, "RPBE": 2.7}, {"member": "Al on a site of Pt paired with a vacancy of Pt", "note": "The atom that moves most is Pt.", "PBEsol": 2.2, "RPBE": 2.5}, {"member": "Au on a site of Pt paired with a vacancy of Pt", "note": "The atom that moves most is Pt.", "PBEsol": 2.5, "RPBE": 2.8}, {"member": "Cu on a site of Pt paired with a vacancy of Pt", "note": "The atom that moves most is Pt.", "PBEsol": 2.0, "RPBE": 2.4}, {"member": "Ge on a site of Pt paired with a vacancy of Pt", "note": "The atom that moves most is Pt.", "PBEsol": 2.3, "RPBE": 2.7}, {"member": "In on a site of Pt paired with a vacancy of Pt", "note": "The atom that moves most is Pt.", "PBEsol": 2.5, "RPBE": 2.8}, {"member": "Mg on a site of Pt paired with a vacancy of Pt", "note": "The atom that moves most is Pt.", "PBEsol": 3.1, "RPBE": 3.5}, {"member": "Mo on a site of Pt paired with a vacancy of Pt", "note": "The atom that moves most is Mo.", "PBEsol": 3.4, "RPBE": 4.0}, {"member": "Ni on a site of Pt paired with a vacancy of Pt", "note": "The atom that moves most is Pt.", "PBEsol": 1.9, "RPBE": 2.2}, {"member": "Pd on a site of Pt paired with a vacancy of Pt", "note": "The atom that moves most is Pt.", "PBEsol": 2.7, "RPBE": 3.1}, {"member": "Re on a site of Pt paired with a vacancy of Pt", "note": "The atom that moves most is Re.", "PBEsol": 3.9, "RPBE": 4.9}, {"member": "Sn on a site of Pt paired with a vacancy of Pt", "note": "The atom that moves most is Pt.", "PBEsol": 2.5, "RPBE": 2.9}, {"member": "W on a site of Pt paired with a vacancy of Pt", "note": "The atom that moves most is W.", "PBEsol": 3.5, "RPBE": 4.2}, {"member": "Zn on a site of Pt paired with a vacancy of Pt", "note": "The atom that moves most is Pt.", "PBEsol": 3.0, "RPBE": 3.4}, {"member": "Zr on a site of Pt paired with a vacancy of Pt", "note": "The atom that moves most is Zr.", "PBEsol": 2.1, "RPBE": 2.2}, {"member": "a vacancy of Pt", "note": "The hop is a nearest neighbour's into the vacancy, and no other path was searched.", "PBEsol": 2.5, "RPBE": 2.9}], "agreement": {"margin": 0.7, "RPBE against PBEsol": {"on_each_member's_sign": {"agree": 16, "disagree": 0}, "on_each_pair's_order": {"agree": 44, "disagree": 0, "too_close_to_tell": 76}, "mean_difference": 0.419, "mean_absolute_difference_as_percent_of_the_mean_size": 15.8, "mean_absolute_difference_in_changes_between_members_as_percent_of_their_mean_size": null}}}]}